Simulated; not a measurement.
{"formula": "Ni5Pt2Cu", "space_group": "I4/mmm", "property": "orbital make-up of the electronic states", "method": {"name": "r²SCAN, with Löwdin's projections of the states", "program": "our DFT code", "known_error": "In our tests on 61 crystals, our DFT code and VASP agreed within 0.05 eV on a centre and 1 point on a share nine times in ten, but another choice of orbitals often changes a share by 10 to 60% of itself, and typically moves a centre by 0.1 eV, or by 0.3 for an early metal's d and 0.7 for a metal's p."}, "notes": ["Our DFT code projects the states on free atoms' orbitals, made orthogonal by Löwdin's method, and our own script averages over energy, so counts and shares are approximate.", "A shell's centre is the mean energy of the middle 80% of its filled states, over all its element's atoms, and its marks are the means around their 10% and 90% points. Its count includes its share of the bonds, so a formally empty shell has one too.", "Energies are from the Fermi level, and states are counted down to −12 eV. A shell may have gaps between its marks, so its centre is a mean and needn't be a level. Weight in a distant band can pull a mark far out, and the centre too.", "Densities of states are of both spins, and are converged to about 5%, except beside narrow peaks and in dips. Those at the Fermi level are averaged over about 0.1 eV, so beside a steep edge they take in its tail.", "The rest of the states lies in shells that aren't named, such as most elements' outer s, or in no orbital, as between the atoms. Most metals' empty p shells aren't projected on, so their neighbours' counts and shares take in part of that weight.", "These states are calculated without spin–orbit coupling, which would split Pt 5d.", "The remaining notes are on the crystal's structure and ground state.", "r²SCAN can give a metal moments that are too large, or that the real one lacks, and can choose the wrong order."], "structure": {"cell": {"a": 3.744, "c": 13.67}, "sites": [["Ni", "2a", 0, 0, 0], ["Ni", "8g", 0, 0.5, 0.1164], ["Pt", "4e", 0, 0, 0.2505], ["Cu", "2b", 0, 0, 0.5]], "relaxed_in": "r²SCAN", "starting_structure": "a calculated one from the Alexandria database"}, "values": {"filled_shells": {"Ni 3d": {"electrons_per_atom": 8.8, "centre_eV": -2.01, "lower_mark_eV": -4.1, "upper_mark_eV": -0.6}, "Pt 5d": {"electrons_per_atom": 9.0, "centre_eV": -3.85, "lower_mark_eV": -6.2, "upper_mark_eV": -0.9}, "Cu 3d": {"electrons_per_atom": 9.7, "centre_eV": -2.98, "lower_mark_eV": -4.2, "upper_mark_eV": -1.3}}, "states_at_the_fermi_level_per_eV_per_atom": 1.13, "mean_states_per_eV_per_atom_in_ranges_from_the_fermi_level": {"−1.5 to 0 eV": 1.88, "−0.3 to 0 eV": 1.08, "0 to 0.3 eV": 1.17, "0 to 1.5 eV": 0.58}, "shares_at_the_fermi_level_percent": {"Ni 3d": 71, "Pt 5d": 18, "Cu 3d": 3, "the rest": 8}, "states_at_the_fermi_level_per_eV_per_atom_of_its_element": {"Ni 3d": 1.29, "Pt 5d": 0.8, "Cu 3d": 0.27}}, "ground_state": {"method": "r²SCAN", "program": "our DFT code", "energy_above_hull_meV_per_atom": 96, "magnetic_order": "ferromagnetic"}, "notes_on_the_results": {"notes": ["Within 1.5 eV of the Fermi level the density of states, per eV and atom and averaged over about 0.1 eV, is highest (2.75) at −1.20 eV. Within 1.5 eV of the Fermi level it is lowest (0.25) at the upper end of that range."]}, "run_times": {"this_property": ["Our DFT code, r²SCAN single point with density of states (8 atoms, 10×10×10 k-mesh, 18×18×18 k-mesh for the density of states, spin-polarised): 45 s on 16 vCPUs (AMD EPYC)."]}}